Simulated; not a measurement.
{"formula": "Ag2GeTeS2", "space_group": "Imm2", "property": "point defect", "of": {"defect": "Sb on Ge's site"}, "method": {"name": "r²SCAN+rVV10 supercell at one k-point, searched from several starting structures in PBEsol, corrected for its size, and set against HSE06's band edges", "program": "VASP 6.6.1, with our DFT code for the band edges and the permittivity, and pydefect 0.10.1 for the correction"}, "notes": ["Charges from +1 to −1 were calculated, in a supercell of 48 atoms whose images lie 10.2 Å apart. There, at one mean-value k-point, away from Γ, VASP relaxed twelve defect structures with PBEsol, and then, with r²SCAN+rVV10, the best at each charge that the defect held. A relaxation stops, often at its first step in the second functional, once it is predicted to gain under 4 meV more in the first or 8 meV in the second, and that gain is counted. One that runs out of steps may have up to 50 meV left. The size correction (after Kumagai and Oba) uses a static permittivity of 9.9 to 12.3 by axis, from our DFT code's perturbation theory with r²SCAN. That functional gives this crystal a direct gap of only 0.42 eV, so the permittivity is a rough one, from a coarse k-mesh that avoids the points of high symmetry.", "The remaining notes are on the crystal's structure and ground state.", "r²SCAN+rVV10 puts Cu's and Ag's filled d levels too high, so such a compound's gap is typically 0.6 to 1.1 eV too narrow, and can close."], "caution": "Some of these results are doubtful; see the notes after them.", "structure": {"cell": {"a": 4.113, "b": 11.938, "c": 6.065}, "sites": [["Ag", "4d", 0, 0.3204, 0], ["Ge", "2a", 0, 0, 0.0779], ["Te", "2b", 0, 0.5, 0.3006], ["S", "4d", 0, 0.1577, 0.2643]], "relaxed_in": "r²SCAN+rVV10", "starting_structure": "a calculated one, made by putting other elements into a structure from the Materials Project or the Crystallography Open Database and relaxing it with the learned potential PET-OMat"}, "values": {"host_band_gap_eV": 0.98, "stable_charges": [1, 0, -1], "transition_levels": [{"charges": "+1/0", "above_valence_band_eV": 0.56, "below_conduction_band_eV": 0.43}, {"charges": "0/-1", "above_valence_band_eV": 0.83, "below_conduction_band_eV": 0.16}], "formation_energy_with_fermi_level_at_valence_band_top_eV": {"+1": 0.44, "0": 1.0, "-1": 1.82}, "formation_energy_with_fermi_level_in_mid_gap_eV": 0.93, "growth_for_these_energies": {"favours_the_defect": "most", "chemical_potentials_from_elements_at_0_K_eV": {"Sb": -0.33, "Ge": -0.56}, "in_equilibrium_with": ["the phases into which the crystal would decompose, in its place", "elemental Te", "solid Ag₂Te from the Materials Project", "solid GeS₂ from the Materials Project", "solid Ag₂GeS₃ from our own calculations", "solid AgSb₆Te₁₀ (structure by analogy)"]}, "unpaired_electrons": {"+1": 0, "0": 1, "-1": 0}, "capture_of_a_carrier": {"charge_before": 0, "captures": "hole", "zero_phonon_line_eV": 0.56, "relaxation_energy_eV": 0.25, "mean_phonon_energy_meV": 23, "huang_rhys_factor": 11.1, "classical_barrier_to_nonradiative_capture_eV": 0.1, "emission_peak_if_radiative_eV": 0.31, "emission_width_at_300_K_eV": 0.28}}, "ground_state": {"method": "r²SCAN+rVV10", "program": "our DFT code", "energy_above_hull_meV_per_atom": 37, "magnetic_order": "none"}, "notes_on_the_results": {"notes": ["Aligned by the mean electrostatic potential, HSE06's valence-band top lies 0.39 eV below r²SCAN+rVV10's, and its conduction-band bottom 0.20 eV above r²SCAN+rVV10's, whose gap is 0.39 eV with the supercell's settings. These values leave out spin–orbit coupling, which hardly changes the ground state's gap. Unless it is said below, a deep level stays put while those edges move, so its depth changes by that edge's shift.", "At a charge of +1, it has 2 S at 2.37 Å and 2 Te at 2.81 Å, where Ge had 2 S at 2.20 Å and 2 Te at 2.66 Å. At a charge of 0, with one unpaired electron and 81% of the atoms' spin on two Te, two S and one Sb, it has 2 S at 2.44 Å and 2 Te at 2.98 Å, where Ge had 2 S at 2.20 Å and 2 Te at 2.66 Å. At a charge of −1, it has 2 S at 2.45 Å and 1 Te at 2.91 Å, where Ge had 2 S at 2.20 Å and 2 Te at 2.66 Å (of which 1 Te is now 3.79 Å away), and lies 1.4 Å off the site.", "These energies put the crystal 37 meV per atom above its competing phases of other formulas, so it is taken as level with them, which narrows the chemical potentials' range or fixes them.", "At a charge of 0 the defect can capture a hole from the valence-band top, which frees 0.56 eV. The atoms then move, by 3.5 amu^½ Å in mass-weighted distance, and give 0.25 eV to phonons, so the emission peaks at 0.31 eV. Of that relaxation, 0.03 eV is the correction for the cell's size, mostly for the ions' polarisation beyond it. The motion and its forces are only those within the cell. By the forces that set off that motion, the phonons' mean energy is 23 meV, and so the Huang–Rhys factor is 11. That makes the band 0.18 eV wide at half its height in the cold, and 0.28 eV at 300 K. The two states' parabolas cross 0.10 eV up, which is the classical barrier to capture without light. Any error in HSE06's gap passes into these energies. Stiff modes rule the phonons' mean energy, so the Huang–Rhys factor is a lower bound. In our tests in GaN, this method's emission peaks were 0.15 to 0.9 eV too low.", "Not every starting structure settled in the search for a distortion that traps an electron at a charge of +1, so a lower state at a charge of 0 may have been missed.", "These further numbers aren't settled. At a charge of 0 the search for a trapped electron found one that is bound by 0.44 eV, but only 17% of it lies on its leading atom. The distortion that traps the electron costs 0.19 eV, so that its light would peak at 0.36 eV.", "The level (0/−1) lies inside r²SCAN's own conduction band, and would leave the gap if it moved with that edge to HSE06's. Only the nearest neighbours are listed, so longer bonds may be left out."], "on_the_method": {"known_error": "Twenty donors' levels were 0.15 eV from measured ones on average, but the seven deeper than 0.1 eV were 0.4 off and the worst 1.4; formation energies were 0.5 eV off for Schottky and Frenkel pairs, nearly all in halides, and a like calculation of neutral oxygen vacancies was 0.8 eV off."}}, "run_times": {"this_property": ["Our DFT code, r²SCAN single point, 2 runs (6 atoms): 9 s (64 k-points) and 15 s (240 k-points) on 4 vCPUs (AMD EPYC).", "Our DFT code, r²SCAN single point with band energies, 2 runs (6 atoms, 144 k-points): 9 s (bands at 4 k-points) and 29 s (bands at 162 k-points) on 4 vCPUs (AMD EPYC).", "Our DFT code, HSE06 single point with band energies (6 atoms, 135 k-points, bands at 1 k-point): 70 s on 16 vCPUs (AMD EPYC).", "Our DFT code, HSE06 single point (6 atoms, 135 k-points): 60 s on 16 vCPUs (AMD EPYC).", "Our DFT code, r²SCAN single point with band energies (6 atoms, 135 k-points, bands at 4 k-points): 11 s on 4 vCPUs (Intel Xeon 6975P-C).", "Our DFT code, r²SCAN DFPT permittivity and Born charges with their ground state (6 atoms, 48 k-points): 1.7 min on 4 vCPUs (AMD EPYC).", "Our DFT code, r²SCAN DFPT Γ-point phonons with their ground state (6 atoms, 48 k-points): 5.9 min on 4 vCPUs (AMD EPYC 9R45).", "pydefect, finite-size charge corrections, 20 runs: 2 to 4 s each on 4 vCPUs, summing to 45 s.", "Its runs, timed or not, include those on the perfect crystal, and any on an element, but not those behind its hull of competing phases."]}}